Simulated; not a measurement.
{"formula": "BaMg5In7", "space_group": "Imm2", "property": "Bader charges", "method": {"name": "r²SCAN, with Bader's analysis of the density", "program": "our DFT code", "known_error": "In our tests on over 100 crystals, our DFT code's and VASP's mean charges of an element differed by 0.01 e in the median, and by about 0.3 e at most, in perchlorates, where our DFT code's match a calculation with all the electrons."}, "notes": ["Sites are numbered by element in the order of the structure's list, and are given only where an element's atoms differ by 0.05 e or more.", "A Bader charge is not an oxidation state: in a salt it's usually smaller, and in an alloy it also counts how the atoms share the space.", "Our own script averages the atoms' charges, and gives any maximum of the density on a bond between two like atoms of a non-metal or metalloid to those atoms.", "Electrons between the atoms, as in an electride, count as an atom's unless the density has a maximum there."], "values": {"mean_charges_e": {"Ba": 1.15, "Mg": 1.36, "In": -1.14}, "charges_of_unlike_sites_e": {"Mg1": 1.27, "Mg2": 1.38, "In1": -0.77, "In2": -1.19, "In3": -0.94, "In4": -1.46, "In5": -1.07}, "mean_basin_volumes_Å3": {"Ba": 28.9, "Mg": 8.8, "In": 36.7}}, "structure": {"cell": {"a": 6.312, "b": 10.332, "c": 10.119}, "sites": [["Ba", "2a", 0, 0, 0], ["Mg", "2b", 0, 0.5, 0.2648], ["Mg", "8e", 0.2476, 0.2522, 0.747], ["In", "2a", 0, 0, 0.3523], ["In", "2a", 0, 0, 0.6513], ["In", "2b", 0, 0.5, 0.7244], ["In", "4d", 0, 0.2916, 0.4924], ["In", "4d", 0, 0.3484, 0.0013]], "relaxed_in": "r²SCAN", "starting_structure": "a calculated one from the Alexandria database"}, "ground_state": {"method": "r²SCAN", "program": "our DFT code", "energy_above_hull_meV_per_atom": 38, "magnetic_order": "none"}, "run_times": {"this_property": ["Our DFT code, r²SCAN single point with Bader charges (13 atoms, 288 k-points): 21 s on 16 vCPUs (AMD EPYC)."]}}